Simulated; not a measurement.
{"formula": "Zr2InN", "space_group": "P6_3/mmc", "property": "Raman spectrum", "method": {"name": "harmonic modes at Γ, from force constants by perturbation theory in r²SCAN", "program": "The DFT code, with our own scripts for the modes and their symmetries", "known_error": "In our tests on 8 metals, half of 23 measured Raman lines were met within 2.1%, but three were 13 to 15% off."}, "notes": ["The lines' areas aren't calculated.", "The k-points can move a metal's low modes far: in our tests a denser mesh raised one by half in one metal, and made a large imaginary one real in another."], "caution": "Some of these results are doubtful; see the notes after them.", "values": {"lines_allowed_by_symmetry": 4, "strongest_line_cm-1": null, "strongest_line_percent_of_area": null, "strongest_line_efficiency_1e-9_per_cm_per_sr": null, "total_efficiency_1e-9_per_cm_per_sr": null, "lines": [{"frequency_cm-1": 66, "symmetry": "E2g", "kinetic_energy_and_motion": "In 97%"}, {"frequency_cm-1": 143, "symmetry": "E2g", "kinetic_energy_and_motion": "Zr 97%"}, {"frequency_cm-1": 146, "symmetry": "E1g", "kinetic_energy_and_motion": "Zr 100%"}, {"frequency_cm-1": 250, "symmetry": "A1g", "kinetic_energy_and_motion": "Zr 100%"}], "optical_modes_by_where_symmetry_allows_them": {"Raman": "A1g + E1g + 2E2g", "infrared": "2A2u + 2E1u", "neither Raman nor infrared": "2B1g + 2B2u + 2E2u"}}, "structure": {"cell": {"a": 3.29, "c": 14.915}, "sites": [["Zr", "4f", "1/3", "2/3", 0.5839], ["In", "2c", "1/3", "2/3", 0.25], ["N", "2a", 0, 0, 0]], "relaxed_in": "r²SCAN", "starting_structure": "a calculated one from the Materials Project"}, "ground_state": {"method": "r²SCAN", "program": "dft", "energy_above_hull_meV_per_atom": 0, "magnetic_order": "none"}, "notes_on_the_results": {"notes": ["In r²SCAN the crystal has no gap, so any laser would be in resonance.", "A separate calculation of its harmonic spectrum, by frozen waves, found no imaginary mode at its own wavevectors."]}, "run_times": {"this_property": ["r²SCAN DFPT Γ-point phonons with their ground state (8 atoms, 900 k-points): 3.6 min on 16 vCPUs (AMD EPYC)."]}}